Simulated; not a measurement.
{"formula": "Zr4IrAg", "space_group": "P4/mmm", "property": "relaxed structure and formation energy", "method": {"name": "r²SCAN", "program": "dft", "known_error": "On alloys and other crystals with few anions or none in our tests, it missed measured formation enthalpies by 0.05 eV per atom and volumes by 1.5% on average. Its competing phases and elements may have used any of our builds. Put on one zero, their energies agreed within 0.13 meV per atom in nine of ten, but about one magnetic run in fifty ended in another state."}, "notes": ["A learned potential took the relaxation's first steps, and DFT finished it. No distortion of lower symmetry was looked for, except any that an order of spins or orbitals brings, so the crystal may be unstable against one.", "The values with spin–orbit coupling rest on a further run, with no atom moved. All the others leave it out.", "The hull is built from a list of measured and predicted phases of these elements, in the same method. Most of those were relaxed by a learned potential and then loosely by DFT, which in a few left the potential's cell as it was.", "In our tests the cohesive energies of 22 transition metals missed by 0.4 eV per atom on average, and a compound carries its elements' errors in proportion.", "The states at the Fermi level are averaged over about 0.1 eV.", "A label such as Zr1 counts that element's sites, in the structure's order.", "The formation energy is relative to ω-Zr (lower in r²SCAN than its usual form), fcc Ir and fcc Ag.", "Our list of phases has no other structure of this formula, so none was compared."], "values": {"formation_energy_eV_per_atom": -0.375, "energy_above_hull_meV_per_atom": 56, "cohesive_energy_eV_per_atom": 5.83, "band_gap_eV": 0.0, "states_at_fermi_level_per_eV_per_atom": 0.62, "unenhanced_sommerfeld_coefficient_mJ_per_K2_per_mol_of_atoms": 1.45, "density_g_per_cm3": 9.01, "volume_Å3_per_atom": 20.42, "magnetic_order": "none", "formation_energy_with_spin_orbit_eV_per_atom": -0.371, "band_gap_with_spin_orbit_eV": 0.0, "states_at_fermi_level_with_spin_orbit_per_eV_per_atom": 0.62, "dimensions_of_bonding": 3, "is_polar": false, "nearest_neighbours_Å": {"Zr–Ir": 2.85, "Zr–Ag": 3.02}, "neighbours": {"Zr1": "4 Ag at 3.02 Å and 8 Zr (4 at 3.12 and 4 at 3.30 Å)", "Zr2": "4 Ir at 2.85 Å and 9 Zr (4 at 3.12, 1 at 3.26 and 4 at 3.30 Å)", "Ir": "8 Zr at 2.85 Å and 4 Ir at 3.30 Å", "Ag": "8 Zr at 3.02 Å and 4 Ag at 3.30 Å [cuboctahedron]"}, "lowest_mixture_of_other_formulas": [{"formula": "Zr2Ag", "space_group": "I4/mmm", "share_of_atoms": 0.5, "formation_energy_eV_per_atom": -0.097, "structure_is_from": "the Materials Project"}, {"formula": "Zr2Ir", "space_group": "Pnma", "share_of_atoms": 0.5, "formation_energy_eV_per_atom": -0.765, "structure_is_from": "Alexandria"}], "energy_above_that_mixture_meV_per_atom": 56}, "structure": {"cell": {"a": 3.304, "c": 11.225}, "sites": [["Zr", "2g", 0, 0, 0.3291], ["Zr", "2h", 0.5, 0.5, 0.1452], ["Ir", "1a", 0, 0, 0], ["Ag", "1d", 0.5, 0.5, 0.5]], "relaxed_in": "r²SCAN", "before_relaxation": {"source": "a guess, made by putting other elements into a known structure and scaling its cell", "space_group": "P4/mmm", "cell": {"a": 3.306, "c": 11.285}, "sites": [["Zr", "2g", 0, 0, 0.3285], ["Zr", "2h", 0.5, 0.5, 0.1455], ["Ir", "1a", 0, 0, 0], ["Ag", "1d", 0.5, 0.5, 0.5]]}}, "notes_on_the_results": {"notes": ["No lower state came from starting with parallel or opposed spins."]}, "run_times": {"relaxation_and_ground_state": ["The learned potential PET-MAD, first guess at the structure, which DFT may not use (6 atoms): 14 s on 4 vCPUs (AMD EPYC).", "r²SCAN single point, 10 runs: from 7 s (6 atoms, 256 k-points, light settings) to 25 s (12 atoms, 128 k-points, spin-polarised, light settings) on 4 vCPUs (AMD EPYC), summing to 2.4 min.", "r²SCAN relaxation (6 atoms, 324 k-points, 5 steps): 14 s on 4 vCPUs (AMD EPYC).", "r²SCAN single point with band energies (6 atoms, 392 k-points, bands at 164 k-points): 14 s on 4 vCPUs (AMD EPYC).", "r²SCAN single point with density of states (6 atoms, 144 k-points, 1,152-point k-mesh for the density of states): 16 s on 4 vCPUs (AMD EPYC).", "r²SCAN+SOC single point with density of states (6 atoms, 144 k-points, 1,152-point k-mesh for the density of states): 13 s on 16 vCPUs (AMD EPYC).", "Together these used 17 vCPU-minutes."]}}